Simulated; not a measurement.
{"series": "Guests making the same hops into vacancies of amorphous TaB₂, in which only the guest changes", "guest": "Pd", "host": "amorphous TaB₂", "what": "One Pd atom on a site of Ta, hopping into a vacancy of that site's element beside it. A real glass needn't diffuse by vacancies, which can close up, above all when it's warm.", "method": "Plane-wave PAW DFT in our DFT code, in neutral cells at the host's own lattice, with a Gaussian smearing of 0.1 eV and no vibrational terms. r²SCAN relaxed the atoms to about 0.025 eV/Å, and ran climbing-image elastic bands to 0.06, at the one k-point (¼, ¼, ¼) and without the program's default test that a top has only one unstable direction. Its energies are single points with a search for lower electronic states, on a shifted 2×2×2 mesh, with a smooth cutoff centred on 510 eV, and are extrapolated to no smearing. PBEsol and RPBE have the same structures, scaled to the host's volume in that functional, with no relaxation or search of their own, so a very low barrier can come out negative. They start from r²SCAN's state, or for a foreign guest from V to Ni afresh, with a moment on it.", "search": "The learned potential PET-MAD-S 1.6 tried 24 random vacancies, each with up to three of its nearest like atoms. 24 stayed open at both ends of a hop with a barrier, and each took its easiest such hop. r²SCAN ran 12 of them for the host's own atom, and these are among those that it confirmed. So they aren't a fair sample of all its sites, and probably favour that atom over a guest. A guest starts from that atom's band. The potential also relaxed three bowed paths for it, and r²SCAN ran the lowest that went another way, if that was about as low. Other neighbours' hops, and the vacancy's way back round the guest, weren't tried.", "definitions": "The substitution energy is that of exchanging a host atom for the guest, with both elements as reservoirs. It and the binding count from any lower state to which the host relaxed once its atom was put back (host_settled_by_eV). A vacancy's formation energy is against its own element too. The binding is positive where the guest makes the vacancy cheaper to form. The barrier is the path's top over its start. The activation over the host's own atom is the guest's barrier, less that atom's on the same hop and less the binding. An element's reference is its crystal, relaxed in each functional: face-centred cubic Pd (μB an atom: 0.4 in r²SCAN, 0.2 in PBEsol, 0.4 in RPBE, though the real metal is no magnet); body-centred cubic Ta. A rate is (kT/h) exp(−barrier/kT), with that prefactor assumed, for a guest that is already at the start. It ignores the hop back, and so is no rate of diffusion. Neighbours lie within 0.45 Å of the sum of the two covalent radii. Charges and volumes are Bader's, and are null where the program warned of unstable basins at or beside the guest, and for Be, whose charges proved erratic. Moments are Hirshfeld's, and in a host that is otherwise no magnet a small one on the cell alone may be an artefact. atoms_near lists those within 3.6 Å of the guest, by their x, y and z from it in Å. band is at the one k-point, and gives each image's distance of the guest from its start in Å, and its energy in eV. Of the other bands, an unfinished one was usually stopped as too high, so its top is no saddle, and one to no well ends under 0.05 eV below its top. band's_warnings are the program's own codes. estimated_change_at_a_relaxed_volume_eV comes from the pressures and the bulk modulus, and isn't included in any value.", "lab_check": "This sort of host hasn't been checked. In metallic glasses, changes between guests in the main method's mean activation over the host's own atom missed those in measured activation energies of diffusion by 105% of their size.", "known_errors": "Sites differ, and one guest's barriers in one host scatter by a median 60% of their mean. A missed path leaves a barrier too high. Twice as many bowed paths from another seed moved 48 barriers by a mean of 0.000 eV (0.0% of their mean size). Going from the one k-point to the mesh moved 1309 barriers of voids and vacancies by a mean of 0.05 eV (5% of their mean size), and a 3×3×3 mesh then moved 16 voids' barriers by a mean of 0.02 eV (1% of their mean size). VASP's r²SCAN, on the same structures, differed from 23 barriers by a mean of 0.005 eV (0.5% of their mean size). The test of a top's order left 13 voids' barriers unchanged, 12 of them in metallic glasses. Three more, in trial cells of nitrides, gave no comparison, as the repeat found a lower start. No larger cell was tried.", "the_host": {"cells": "3 periodic cells with no surface, chosen from four or five for a low energy and no strong Bragg peak, though so small a cell can be partly ordered or demixed. Learned potentials quenched them from the melt (NEP89, under 1 GPa, at about 40 K/ps). The learned PET-MAD-S 1.6 annealed each briefly and kept whichever of 520 or more local disturbances, swaps of unlike atoms among them, lowered it, and r²SCAN relaxed it to about zero stress. Such a glass can still settle further, and a deposited film can be more porous, less pure or crystalline.", "atoms_in_a_cell": {"B": 80, "Ta": 40}, "in_r²SCAN_without_spin": {"density_g_cm3": 11.28, "one_cell's_rough_bulk_modulus_GPa": 250, "states_at_the_Fermi_level_per_eV_and_atom": 0.24, "mean_Bader_charges_e": {"B": -0.72, "Ta": 1.44}}}, "over_the_hops": {"on_Ta_sites": {"substitution_energy_eV": {"count": 4, "mean": {"r²SCAN": 1.76, "PBEsol": 1.74, "RPBE": 1.63}, "r²SCAN's_range": [1.3, 2.16], "r²SCAN's_standard_error": 0.18, "methods'_agreement_beyond_0.05_eV": {"on_each_member's_sign": {"agree": 4, "disagree": 0}, "on_each_pair's_order": {"agree": 6, "disagree": 0}}}, "binding_to_the_vacancy_eV": {"count": 2, "mean": {"r²SCAN": 0.1, "PBEsol": 0.08, "RPBE": 0.1}, "r²SCAN's_range": [-0.09, 0.3], "r²SCAN's_standard_error": 0.2, "methods'_agreement_beyond_0.05_eV": {"on_each_member's_sign": {"agree": 2, "disagree": 0}, "on_each_pair's_order": {"agree": 1, "disagree": 0}}}, "barrier_eV": {"count": 3, "mean": {"r²SCAN": 0.5, "PBEsol": 0.58, "RPBE": 0.49}, "r²SCAN's_range": [0.45, 0.59], "r²SCAN's_standard_error": 0.04, "methods'_agreement_beyond_0.05_eV": {"on_each_member's_sign": {"agree": 3, "disagree": 0}, "on_each_pair's_order": {"agree": 2, "disagree": 0, "too_close_to_tell": 1}}}, "activation_over_the_host's_own_atom_eV": {"count": 2, "mean": {"r²SCAN": -1.88, "PBEsol": -1.89, "RPBE": -1.82}, "r²SCAN's_range": [-1.9, -1.85], "r²SCAN's_standard_error": 0.03, "methods'_agreement_beyond_0.05_eV": {"on_each_member's_sign": {"agree": 2, "disagree": 0}, "on_each_pair's_order": {"agree": 0, "disagree": 0, "too_close_to_tell": 1}}}}}, "hops": [{"hop": 1, "cell": 1, "between_sites_of": "Ta", "no_barrier": "From both sites the guest relaxed to within 1 Å of one place, so it makes no hop between them.", "no_binding": "The guest's places with and without the vacancy are 1.6 Å apart, so the difference between two sites might count as binding.", "doubts": ["At the start, the guest lies over 1 Å from its place in the hop of the host's own atom."], "substitution_energy_eV": {"r²SCAN": 2.16, "PBEsol": 2.23, "RPBE": 1.99}, "barrier_of_the_host's_own_atom_eV": {"r²SCAN": 1.9, "PBEsol": 2.16, "RPBE": 1.85}, "vacancy's_formation_energy_with_no_guest_eV": {"r²SCAN": 2.58, "PBEsol": 2.84, "RPBE": 2.42}, "in_r²SCAN": {"with_no_vacancy": {"distance_from_the_site_Å": 0.6, "neighbours": {"B": {"count": 6, "shortest_Å": 2.12, "mean_Å": 2.43}, "Ta": {"count": 7, "shortest_Å": 2.76, "mean_Å": 3.04}}, "charge_e": -0.27, "volume_Å³": 15.8, "moment_μB": 0.0}, "at_the_start": {"neighbours": {"B": {"count": 6, "shortest_Å": 2.11, "mean_Å": 2.3}, "Ta": {"count": 5, "shortest_Å": 2.8, "mean_Å": 3.15}}, "charge_e": -0.2, "volume_Å³": 17.5, "moment_μB": 0.0, "atoms_near": "B -0.39 2.06 -0.15; B -1.20 -1.55 -1.11; B 0.05 -2.26 -0.09; B -2.03 1.11 -0.11; B 0.98 -1.71 1.21; B 1.31 2.17 0.24; Ta -1.38 0.37 -2.41; Ta 1.85 0.26 2.20; B -1.69 -2.46 0.27; Ta 0.97 2.08 -2.09; B 2.66 -1.50 0.85; B -1.68 2.44 -1.17; B 0.27 -1.53 2.79; B 2.78 1.64 -0.47; Ta -1.68 2.47 1.72; Ta 0.46 -2.18 -2.72"}}}, {"hop": 2, "cell": 1, "between_sites_of": "Ta", "barrier_eV": {"r²SCAN": 0.45, "PBEsol": 0.5, "RPBE": 0.46}, "end_over_start_eV": {"r²SCAN": 0.21, "PBEsol": 0.12, "RPBE": 0.21}, "substitution_energy_eV": {"r²SCAN": 1.88, "PBEsol": 1.85, "RPBE": 1.74}, "binding_to_the_vacancy_eV": {"r²SCAN": -0.09, "PBEsol": -0.12, "RPBE": -0.09}, "activation_over_the_host's_own_atom_eV": {"r²SCAN": -1.85, "PBEsol": -1.87, "RPBE": -1.77}, "barrier_of_the_host's_own_atom_eV": {"r²SCAN": 2.4, "PBEsol": 2.49, "RPBE": 2.32}, "vacancy's_formation_energy_with_no_guest_eV": {"r²SCAN": 2.21, "PBEsol": 2.64, "RPBE": 2.1}, "log10_of_the_hop's_rate_per_s": {"100 °C": {"r²SCAN": 6.8, "PBEsol": 6.1, "RPBE": 6.7, "spread": 0.7}, "400 °C": {"r²SCAN": 9.8, "PBEsol": 9.4, "RPBE": 9.7, "spread": 0.4}}, "in_r²SCAN": {"with_no_vacancy": {"distance_from_the_site_Å": 0.7, "neighbours": {"B": {"count": 7, "shortest_Å": 2.13, "mean_Å": 2.34}, "Ta": {"count": 6, "shortest_Å": 2.91, "mean_Å": 3.04}}, "charge_e": -0.17, "volume_Å³": 14.5, "moment_μB": 0.0}, "at_the_start": {"neighbours": {"B": {"count": 8, "shortest_Å": 2.18, "mean_Å": 2.44}, "Ta": {"count": 5, "shortest_Å": 2.84, "mean_Å": 3.06}}, "charge_e": -0.08, "volume_Å³": 15.0, "moment_μB": 0.0, "atoms_near": "B -2.12 0.48 0.21; B 0.25 -1.99 -0.94; B 1.83 -1.24 -0.96; B 1.40 1.96 0.58; B -1.86 -0.69 1.51; B 0.64 2.30 -0.80; B 1.35 1.04 1.90; B 0.66 -0.28 2.53; B -0.47 -1.57 2.13; Ta -1.37 1.78 -1.73; B 1.30 1.46 -2.09; Ta -1.94 -1.41 -1.71; Ta 0.57 -0.58 -2.92; B 2.53 0.23 -1.68; B -1.08 -0.21 2.92; Ta 1.60 -2.26 1.46; B -2.50 2.09 0.43; B 2.87 1.19 1.10; Ta -1.52 -2.94 0.63; B -3.40 0.41 -1.05"}, "at_the_top": {"neighbours": {"B": {"count": 7, "shortest_Å": 2.1, "mean_Å": 2.28}, "Ta": {"count": 5, "shortest_Å": 2.84, "mean_Å": 3.33}}, "charge_e": 0.03, "volume_Å³": 15.5, "moment_μB": 0.0, "atoms_near": "B -2.04 -0.20 -0.47; B 1.64 0.41 1.32; B 1.69 1.35 -0.03; B 0.82 1.64 -1.37; B 0.91 -0.98 1.89; B -1.67 -1.37 0.84; B -0.89 -0.89 2.28; B -0.27 -2.24 1.48; B -2.35 1.43 -0.21; Ta -1.18 1.12 -2.33; B 0.40 -2.61 -1.51; B 1.46 0.78 -2.69; B 2.00 -1.93 -1.57; B 3.13 0.55 0.48; Ta 0.16 0.93 3.11; B 1.29 2.99 -0.48; Ta -2.75 0.49 2.12; Ta 1.78 -2.93 0.81; Ta -1.75 -2.04 -2.28; B 2.68 -0.44 -2.29"}, "moving_most_across_the_top": "the guest", "at_the_end": {"neighbours": {"B": {"count": 6, "shortest_Å": 2.16, "mean_Å": 2.32}, "Ta": {"count": 5, "shortest_Å": 2.76, "mean_Å": 2.97}}, "charge_e": -0.17, "volume_Å³": 15.1, "moment_μB": 0.0}, "jump_Å": 2.68, "neighbours_left_behind": 9, "other_atoms_that_moved_over_1_Å": [], "band": [[0.0, 0.0], [0.4, 0.23], [0.9, 0.42], [1.4, 0.31], [1.7, 0.31], [2.1, 0.32], [2.5, 0.29], [2.7, 0.25]], "moved_with_spin": false, "rise_in_the_cell's_pressure_from_start_to_top_GPa": 0.38, "estimated_change_at_a_relaxed_volume_eV": {"barrier": 0.01}}}, {"hop": 3, "cell": 2, "between_sites_of": "Ta", "barrier_eV": {"r²SCAN": 0.59, "PBEsol": 0.65, "RPBE": 0.56}, "end_over_start_eV": {"r²SCAN": 0.21, "PBEsol": 0.28, "RPBE": 0.22}, "substitution_energy_eV": {"r²SCAN": 1.69, "PBEsol": 1.68, "RPBE": 1.57}, "binding_to_the_vacancy_eV": {"r²SCAN": 0.3, "PBEsol": 0.29, "RPBE": 0.28}, "activation_over_the_host's_own_atom_eV": {"r²SCAN": -1.9, "PBEsol": -1.9, "RPBE": -1.87}, "barrier_of_the_host's_own_atom_eV": {"r²SCAN": 2.2, "PBEsol": 2.27, "RPBE": 2.14}, "vacancy's_formation_energy_with_no_guest_eV": {"r²SCAN": 2.17, "PBEsol": 2.62, "RPBE": 2.06}, "log10_of_the_hop's_rate_per_s": {"100 °C": {"r²SCAN": 5.0, "PBEsol": 4.2, "RPBE": 5.3, "spread": 1.1}, "400 °C": {"r²SCAN": 8.7, "PBEsol": 8.3, "RPBE": 8.9, "spread": 0.6}}, "in_r²SCAN": {"with_no_vacancy": {"distance_from_the_site_Å": 0.5, "neighbours": {"B": {"count": 5, "shortest_Å": 2.08, "mean_Å": 2.3}, "Ta": {"count": 6, "shortest_Å": 2.76, "mean_Å": 3.0}}, "charge_e": -0.24, "volume_Å³": 14.8, "moment_μB": 0.0}, "at_the_start": {"neighbours": {"B": {"count": 8, "shortest_Å": 2.23, "mean_Å": 2.39}, "Ta": {"count": 5, "shortest_Å": 2.74, "mean_Å": 3.11}}, "charge_e": -0.09, "volume_Å³": 15.6, "moment_μB": 0.0, "atoms_near": "B -1.71 -0.05 -1.43; B -0.20 -1.78 1.32; B -0.42 1.29 1.84; B 2.00 0.35 -1.15; B -1.05 -0.45 2.05; B 1.30 1.60 1.35; B 2.41 0.51 0.64; B 1.01 1.70 -1.78; Ta 0.42 -0.52 -2.66; Ta -2.28 -1.80 0.41; Ta 1.43 -0.39 2.56; B -1.57 -1.72 -1.98; B -1.55 2.45 1.22; B 0.34 3.17 -0.91; B 2.44 -1.08 -2.03; Ta -1.24 2.17 -2.28; B -0.23 -2.89 -1.78; B -3.01 1.01 -1.28; B 3.18 -0.91 1.13; Ta -3.02 0.84 1.60; B 0.97 -2.74 2.02"}, "at_the_top": {"neighbours": {"B": {"count": 7, "shortest_Å": 2.07, "mean_Å": 2.42}, "Ta": {"count": 4, "shortest_Å": 2.61, "mean_Å": 2.98}}, "charge_e": -0.11, "volume_Å³": 15.9, "moment_μB": 0.0, "atoms_near": "B -0.57 -0.90 1.78; B 1.68 1.29 -0.87; B -1.92 0.89 -1.10; B -0.46 -1.95 -1.42; B -1.80 -0.75 -1.58; B 1.99 1.35 0.88; Ta 0.19 0.43 -2.56; B 2.09 -0.20 -1.64; B -1.36 0.50 2.36; Ta -2.61 -0.85 0.78; Ta 1.05 0.55 2.81; B 0.67 -1.84 2.43; B 0.72 2.64 -1.51; B -0.70 2.17 2.14; B 1.01 2.52 1.67; B 2.86 0.00 1.46; B 2.25 -1.44 2.08; Ta -0.90 -3.11 1.04; B 0.47 -3.36 -0.92; B -2.10 0.49 -2.82"}, "moving_most_across_the_top": "the guest", "at_the_end": {"neighbours": {"B": {"count": 7, "shortest_Å": 2.1, "mean_Å": 2.38}, "Ta": {"count": 6, "shortest_Å": 2.73, "mean_Å": 3.13}}, "charge_e": -0.17, "volume_Å³": 15.5, "moment_μB": 0.0}, "jump_Å": 2.43, "neighbours_left_behind": 9, "other_atoms_that_moved_over_1_Å": [], "band": [[0.0, 0.0], [0.3, 0.13], [0.6, 0.37], [1.0, 0.54], [1.4, 0.44], [1.7, 0.38], [2.1, 0.32], [2.4, 0.26]], "moved_with_spin": false, "rise_in_the_cell's_pressure_from_start_to_top_GPa": 0.33, "estimated_change_at_a_relaxed_volume_eV": {"barrier": 0.0}}}, {"hop": 4, "cell": 3, "between_sites_of": "Ta", "no_binding": "The guest's places with and without the vacancy are 1.3 Å apart, so the difference between two sites might count as binding.", "doubts": ["Some of these results are doubtful; see the notes after them."], "barrier_eV": {"r²SCAN": 0.46, "PBEsol": 0.58, "RPBE": 0.46}, "end_over_start_eV": {"r²SCAN": -0.17, "PBEsol": -0.15, "RPBE": -0.16}, "substitution_energy_eV": {"r²SCAN": 1.3, "PBEsol": 1.19, "RPBE": 1.22}, "barrier_of_the_host's_own_atom_eV": {"r²SCAN": 1.09, "PBEsol": 0.97, "RPBE": 1.02}, "vacancy's_formation_energy_with_no_guest_eV": {"r²SCAN": 2.67, "PBEsol": 2.96, "RPBE": 2.54}, "log10_of_the_hop's_rate_per_s": {"100 °C": {"r²SCAN": 6.7, "PBEsol": 5.0, "RPBE": 6.6, "spread": 1.7}, "400 °C": {"r²SCAN": 9.7, "PBEsol": 8.8, "RPBE": 9.7, "spread": 0.9}}, "in_r²SCAN": {"with_no_vacancy": {"distance_from_the_site_Å": 0.8, "neighbours": {"B": {"count": 8, "shortest_Å": 2.19, "mean_Å": 2.32}, "Ta": {"count": 4, "shortest_Å": 2.73, "mean_Å": 2.82}}, "charge_e": -0.35, "volume_Å³": 14.3, "moment_μB": 0.0}, "at_the_start": {"neighbours": {"B": {"count": 6, "shortest_Å": 2.23, "mean_Å": 2.32}, "Ta": {"count": 5, "shortest_Å": 3.01, "mean_Å": 3.09}}, "charge_e": -0.12, "volume_Å³": 16.2, "moment_μB": 0.0, "atoms_near": "B -0.17 0.68 2.11; B -1.21 1.52 -1.11; B -1.28 -1.59 -1.08; B 0.47 -1.72 -1.57; B -2.22 0.20 -0.85; B -1.62 -0.11 1.77; B 2.64 0.56 -0.11; B -0.05 1.96 -2.20; Ta 2.08 -0.55 2.10; Ta 1.93 0.26 -2.30; B 1.35 1.67 2.13; Ta -1.10 -0.03 -2.85; Ta -0.11 -3.13 0.27; B 1.93 -2.39 -0.79; B -2.15 -1.78 1.59; Ta -2.42 1.93 0.86; B 3.04 -1.18 -0.11; B -2.21 -2.46 0.04"}, "at_the_top": {"neighbours": {"B": {"count": 5, "shortest_Å": 2.13, "mean_Å": 2.31}, "Ta": {"count": 5, "shortest_Å": 2.9, "mean_Å": 3.19}}, "charge_e": -0.12, "volume_Å³": 16.6, "moment_μB": 0.0, "atoms_near": "B -0.73 -0.12 2.00; B 2.20 -0.17 -0.30; B -1.71 0.74 -1.27; B 0.82 0.91 1.92; B -0.50 1.17 -2.32; B 0.85 2.48 1.21; B -2.19 -0.84 1.70; Ta 1.58 -1.39 2.00; Ta 1.46 -0.52 -2.47; B -2.71 -0.56 -1.04; B 2.31 1.45 -1.24; B -0.05 -2.47 -1.78; Ta -2.88 1.15 0.70; B -1.75 -2.35 -1.27; B 2.58 -1.93 -0.29; B -0.58 3.27 0.87; B 0.14 0.03 3.44; Ta -1.56 -0.81 -3.00; Ta 3.00 1.53 0.97; B 1.43 -3.08 -0.99"}, "moving_most_across_the_top": "the guest", "at_the_end": {"neighbours": {"B": {"count": 7, "shortest_Å": 2.22, "mean_Å": 2.33}, "Ta": {"count": 6, "shortest_Å": 2.94, "mean_Å": 3.06}}, "charge_e": -0.2, "volume_Å³": 15.8, "moment_μB": 0.0}, "jump_Å": 2.21, "neighbours_left_behind": 8, "other_atoms_that_moved_over_1_Å": [], "band": [[0.0, 0.0], [0.2, 0.13], [0.6, 0.39], [0.9, 0.52], [1.2, 0.41], [1.6, 0.13], [1.9, -0.16], [2.2, -0.28]], "moved_with_spin": false, "rise_in_the_cell's_pressure_from_start_to_top_GPa": 0.33, "estimated_change_at_a_relaxed_volume_eV": {"barrier": 0.02}}, "notes_on_the_results": {"doubts": ["At the start, a host atom lies over 1 Å from its place in the hop of the host's own atom.", "At the end, a host atom lies over 1 Å from its place in the hop of the host's own atom."]}}], "run_times": ["r²SCAN relaxations and elastic bands in our DFT code, for a hop into a vacancy, 4 runs (119 atoms): 23 to 34 s each on one H200.", "searches for lower electronic states, and single points in r²SCAN, PBEsol and RPBE, in our DFT code, 7 runs (119 to 120 atoms): 27 to 85 s each on one H200.", "a search for paths on the learned potential PET-MAD-S 1.6, 4 runs (119 atoms): 89 to 653 s each on 4 vCPUs (AMD EPYC).", "r²SCAN relaxations and elastic bands in our DFT code, for a hop into a vacancy, 4 runs (119 atoms): 19 to 42 s each on one H100.", "searches for lower electronic states, and single points in r²SCAN, PBEsol and RPBE, in our DFT code, 8 runs (119 to 120 atoms): 28 to 81 s each on one H100.", "r²SCAN relaxations in our DFT code, of a guest on the host's site, 4 runs (120 atoms): 130 to 530 s each on 8 vCPUs (AMD EPYC, AMD EPYC 9755, Intel Xeon).", "r²SCAN relaxation of an element's crystal in our DFT code, 2 runs (1 atoms): 9 to 11 s each on 8 vCPUs (AMD EPYC).", "PBEsol relaxation of an element's crystal in our DFT code, 2 runs (1 atoms): 8 to 9 s each on 8 vCPUs (AMD EPYC).", "RPBE relaxation of an element's crystal in our DFT code, 2 runs (1 atoms): 8 to 9 s each on 8 vCPUs (AMD EPYC)."]}